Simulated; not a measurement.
{"formula": "Ba2ScPd3As4", "space_group": "P-4m2", "property": "orbital make-up of the electronic states", "method": {"name": "r²SCAN, with Löwdin's projections of the states", "program": "our DFT code", "known_error": "In our tests on 61 crystals, our DFT code and VASP agreed within 0.05 eV on a centre and 1 point on a share nine times in ten, but another choice of orbitals often changes a share by 10 to 60% of itself, and typically moves a centre by 0.1 eV, or by 0.3 for an early metal's d and 0.7 for a metal's p."}, "notes": ["Our DFT code projects the states on free atoms' orbitals, made orthogonal by Löwdin's method, and our own script averages over energy, so counts and shares are approximate.", "A shell's centre is the mean energy of the middle 80% of its filled states, over all its element's atoms, and its marks are the means around their 10% and 90% points. Its count includes its share of the bonds, so a formally empty shell has one too.", "Energies are from the Fermi level, and states are counted down to −12 eV, or −17 for Ba 5p, Sc 3d, As 4s and As 4p. A shell may have gaps between its marks, so its centre is a mean and needn't be a level. Weight in a distant band can pull a mark far out, and the centre too.", "Densities of states are of both spins, and are converged to about 5%, except beside narrow peaks and in dips. Those at the Fermi level are averaged over about 0.1 eV, so beside a steep edge they take in its tail.", "The rest of the states lies in shells that aren't named, such as most elements' outer s, or in no orbital, as between the atoms. Most metals' empty p shells aren't projected on, so their neighbours' counts and shares take in part of that weight.", "The empty d shell of Ba is projected on for the shares, and not for the counts.", "The d shells of Ba and Sc are wide enough to take in part of the neighbours' states, so their weight in the filled states and at the Fermi level can be too high.", "These states are calculated without spin–orbit coupling, which would split Ba 5p."], "values": {"filled_shells": {"Ba 5p": {"electrons_per_atom": 6.0, "centre_eV": -13.38, "lower_mark_eV": -13.7, "upper_mark_eV": -12.0}, "Sc 3d": {"electrons_per_atom": 1.8, "centre_eV": -1.94, "lower_mark_eV": -6.7, "upper_mark_eV": -0.3}, "Pd 4d": {"electrons_per_atom": 9.3, "centre_eV": -3.05, "lower_mark_eV": -4.8, "upper_mark_eV": -1.3}, "As 4s": {"electrons_per_atom": 1.7, "centre_eV": -10.92, "lower_mark_eV": -12.5, "upper_mark_eV": -6.4}, "As 4p": {"electrons_per_atom": 4.0, "centre_eV": -2.97, "lower_mark_eV": -5.4, "upper_mark_eV": -0.7}}, "states_at_the_fermi_level_per_eV_per_atom": 0.33, "mean_states_per_eV_per_atom_in_ranges_from_the_fermi_level": {"−1.5 to 0 eV": 0.61, "−0.3 to 0 eV": 0.44, "0 to 0.3 eV": 0.28, "0 to 1.5 eV": 0.33}, "shares_at_the_fermi_level_percent": {"As 4p": 41, "Pd 4d": 30, "Sc 3d": 13, "Ba 5d": 10, "As 4s": 2, "the rest": 4}, "states_at_the_fermi_level_per_eV_per_atom_of_its_element": {"Ba 5d": 0.16, "Sc 3d": 0.43, "Pd 4d": 0.33, "As 4s": 0.018, "As 4p": 0.34}}, "structure": {"cell": {"a": 4.519, "c": 10.81}, "sites": [["Ba", "2g", 0, 0.5, 0.2646], ["Sc", "1a", 0, 0, 0], ["Pd", "1b", 0.5, 0.5, 0], ["Pd", "2g", 0, 0.5, 0.6067], ["As", "1c", 0.5, 0.5, 0.5], ["As", "1d", 0, 0, 0.5], ["As", "2g", 0, 0.5, 0.8631]], "relaxed_in": "r²SCAN", "starting_structure": "a calculated one from the Alexandria database"}, "ground_state": {"method": "r²SCAN", "program": "our DFT code", "energy_above_hull_meV_per_atom": 46, "magnetic_order": "none"}, "notes_on_the_results": {"notes": ["Within 1.5 eV of the Fermi level the density of states, per eV and atom and averaged over about 0.1 eV, is highest (0.84) at −1.40 eV. Within 1.5 eV of the Fermi level it is lowest (0.18) at +0.70 eV."]}, "run_times": {"this_property": ["Our DFT code, r²SCAN single point with density of states, 2 runs (10 atoms, 256 k-points, 1,350-point k-mesh for the density of states): 37 to 46 s each on 16 vCPUs (AMD EPYC).", "Of these, the runs added for the analysis of the shells (methods run: r²SCAN) used 9.9 vCPU-minutes.", "Of these, the runs added for the analysis of the Fermi level (methods run: r²SCAN) used 12 vCPU-minutes.", "A calculation may also rest on runs that weren't added for it."]}}